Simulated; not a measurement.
{"formula": "K2CeBiSe4", "space_group": "P2/m", "property": "band gap", "method": {"name": "HSE06, without phonons or spin–orbit coupling", "program": "dft", "known_error": "We have no test on such magnets, and in our tests on 44 magnetic insulators of 3d metals HSE06 missed the measured gap by 0.7 eV on average."}, "notes": ["Whether the gap is direct is judged in the zone of the magnetic cell, which is twice as large as the crystal's primitive cell and folds its bands.", "Spin–orbit coupling, which is left out, may narrow this gap.", "In our tests on 266 insulators with bismuth, it took 0.45 eV off the gap in the median, and up to 1.7.", "HSE06 with spin–orbit coupling isn't set up here for magnets.", "The remaining notes are on the crystal's structure and ground state.", "r²SCAN leaves the 4f electron of trivalent Ce at the Fermi level, which can make an insulator a metal. A partly filled 4f shell has several states in r²SCAN, and a calculation can end in one that is up to 0.1 eV per atom above the lowest.", "r²SCAN+rVV10 can choose the wrong magnetic order, or give one to a crystal that really has none."], "caution": "The crystal's structure or ground state is in some doubt; see the notes after the results.", "values": {"band_gap_eV": 2.47, "gap_type": "indirect", "least_direct_gap_eV": 2.52, "band_gap_with_spin_orbit_eV": null}, "structure": {"cell": {"a": 7.475, "b": 4.317, "c": 7.971, "beta": 108.2}, "sites": [["K", "1a", 0, 0, 0], ["K", "1e", 0.5, 0.5, 0], ["Ce", "1f", 0, 0.5, 0.5], ["Bi", "1g", 0.5, 0, 0.5], ["Se", "2m", 0.2403, 0, 0.7149], ["Se", "2n", 0.2635, 0.5, 0.2849]], "relaxed_in": "r²SCAN+rVV10", "starting_structure": "a calculated one from the Alexandria database"}, "ground_state": {"method": "r²SCAN+rVV10", "program": "dft", "energy_above_hull_meV_per_atom": 1, "band_gap_eV": 0.71, "magnetic_order": "antiferromagnetic", "kind_of_order_is_decided_in_this_method": false}, "notes_on_the_results": {"notes": ["The remaining notes are on the crystal's structure and ground state.", "The magnetic order is undecided, since the states that were compared may fill their orbitals differently."]}, "run_times": {"this_property": ["HSE06 single point with band energies (16 atoms, 16 k-points, bands at 5 k-points, spin-polarised): 8.4 min on 16 vCPUs (AMD EPYC)."]}}